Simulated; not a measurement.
{"formula": "YbAl2", "space_group": "Fd-3m", "property": "relaxed structure and ground state", "method": {"name": "vdW-DF-cx", "program": "VASP 6.6.1", "in_general": "The crystal is relaxed with density functional theory in VASP, a plane-wave PAW code, using vdW-DF-cx, a nonlocal van der Waals functional, with spin. DFT starts from a learned potential's guess (PET-MAD or PET-OMat) where that lies near the starting structure, and from the starting structure too where the guess goes far. A few collinear magnetic orders are tried wherever a moment survives, and the relaxation keeps the starting symmetry unless such an order lowers it. All this is at 0 K, for perfectly ordered crystals, without zero-point energy, spin–orbit coupling or a Hubbard U. VASP gives the energies, forces and stresses, and our own optimiser moves the atoms and the cell, with the stress corrected for the finite cutoff."}, "notes": ["Yb's 4f electrons are in the valence. Functionals often place such levels poorly, and we haven't tested vdW-DF-cx on them."], "structure": {"origin_choice": 2, "cell": {"a": 7.807}, "sites": [["Yb", "8a", 0.125, 0.125, 0.125], ["Al", "16d", 0.5, 0.5, 0.5]], "relaxed_in": "vdW-DF-cx", "starting_structure": "a calculated one from the Materials Project", "before_relaxation": {"space_group": "Fd-3m", "origin_choice": 2, "cell": {"a": 7.973}, "sites": [["Yb", "8a", 0.125, 0.125, 0.125], ["Al", "16d", 0.5, 0.5, 0.5]]}}, "values": {"volume_Å3_per_atom": 19.83, "density_g_per_cm3": 6.34, "formation_energy_eV_per_atom": -0.452, "band_gap_eV": 0.0, "magnetic_order": "none"}, "notes_on_the_results": {"notes": ["Relaxed YbAl₂: space group Fd-3m, 6 atoms in the primitive cell, 19.83 Å³ per atom, 6.34 g/cm³", "Neighbours: Yb has 12 Al at 3.24 Å and 4 Yb at 3.38 Å. Al has 6 Al at 2.76 Å and 6 Yb at 3.24 Å [icosahedron].", "Formation energy: −0.452 eV per atom, from fcc Yb (space group Fm-3m) and fcc Al (space group Fm-3m).", "Magnetism: no moments. No lower state came from starting with parallel spins.", "Band gap (vdW-DF-cx): none, so it is a metal. The density of states at the Fermi level, averaged over about 0.1 eV, is 0.92 per eV per atom."]}, "run_times": {"this_calculation": ["VASP, vdW-DF-cx single point, 4 runs (6 atoms): from 29 s (6×6×6 k-mesh, light settings) to 51 s (6×6×6 k-mesh, spin-polarised, light settings) on 16 vCPUs, summing to 2.8 min.", "The learned potential PET-OMat, finite-difference Hessian to precondition DFT's relaxation (6 atoms): 9 s on 4 vCPUs (AMD EPYC).", "VASP, vdW-DF-cx relaxation (6 atoms, 6×6×6 k-mesh, 6 steps): 4.5 min on 16 vCPUs (AMD EPYC).", "VASP, vdW-DF-cx single point with band energies (6 atoms, 7×7×7 k-mesh, bands at 45 k-points): 67 s on 16 vCPUs (AMD EPYC).", "Together these used 2.2 vCPU-hours."]}}